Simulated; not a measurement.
{"formula": "CdSiAsP", "space_group": "I2_12_12_1", "property": "point defect", "of": {"defect": "Li on Cd's site"}, "method": {"name": "HSE06 supercell at one k-point, with the atoms held where r²SCAN left them after a search in PBEsol, and corrected for its size", "program": "VASP 6.6.1, with our DFT code for the band gap and the permittivities, and pydefect 0.10.1 for the correction", "known_error": "Only two deep acceptors' levels were checked, which were 0.06 and 0.13 eV deeper than measured."}, "notes": ["Charges from +1 to −1 were calculated, in a supercell of 48 atoms whose images lie 10.7 Å apart. There, at one mean-value k-point, away from Γ, VASP relaxed seven defect structures with PBEsol, and then, with r²SCAN, the best at each charge that the defect held. A relaxation stops, often at its first step in the second functional, once it is predicted to gain under 4 meV more in the first or 8 meV in the second, and that gain is counted. One that runs out of steps may have up to 50 meV left. The size correction (after Kumagai and Oba) uses a static permittivity of 12.6 to 13.2 by axis.", "This Li has no valence electron left to give once the defect's charge is −1, so at +1 the further holes are on the host's atoms, some of which may have formed a new bond. Only the nearest neighbours are listed, so longer bonds may be left out.", "The remaining notes are on the crystal's structure and ground state.", "The gap in r²SCAN is typically 20 to 30% too narrow, by our tests."], "caution": "Some of these results are doubtful; see the notes after them.", "values": {"host_band_gap_eV": 1.85, "stable_charges": [1, 0, -1], "transition_levels": [{"charges": "+1/0", "above_valence_band_eV": 0.01, "below_conduction_band_eV": 1.84}, {"charges": "0/-1", "above_valence_band_eV": 0.03, "below_conduction_band_eV": 1.82, "kind": "shallow acceptor"}]}, "structure": {"cell": {"a": 5.766, "b": 5.846, "c": 10.705}, "sites": [["Cd", "4c", 0, 0.25, 0.1173], ["Si", "4c", 0, 0.25, 0.6208], ["As", "4a", 0.2884, 0, 0.25], ["P", "4b", 0.25, 0.5485, 0]], "relaxed_in": "r²SCAN", "starting_structure": "a calculated one, made by putting other elements into a structure from the Materials Project or the Crystallography Open Database and relaxing it with the learned potential PET-OMat"}, "ground_state": {"method": "r²SCAN", "program": "our DFT code", "energy_above_hull_meV_per_atom": 6, "magnetic_order": "none"}, "notes_on_the_results": {"notes": ["VASP then ran HSE06 on three of the defect's structures and on the perfect cell, with the atoms held. Those are the states that were stable in r²SCAN or might become so, and the hybrid hasn't tested any other charge. The valence-band top is the perfect cell's highest level, moved by r²SCAN's step from its k-point to the true top, and the gap of 1.8 eV is HSE06's by our DFT code.", "As the Fermi level rises through the gap, the defect's charge goes from +1 to 0, then −1. (+1/0) lies 0.01 eV above the valence-band top and 1.84 eV below the conduction-band bottom. (0/−1) is shallow: no deeper state of its hole was found, and a hydrogen-like model with a calculated band mass of 0.33 free-electron masses binds it by roughly 0.027 eV.", "Counting from the valence-band top, the study from r²SCAN's energies, in the same gap, has (0/−1) shallow, about 0.027 eV from the valence-band top by a hydrogen-like model.", "At a charge of −1, it has 2 P at 2.49 Å and 2 As at 2.52 Å, where Cd had 2 P at 2.59 Å and 2 As at 2.63 Å. At a charge of +1, it has 2 P at 2.43 to 2.49 Å and 2 As at 2.53 Å, where Cd had 2 P at 2.59 Å and 2 As at 2.63 Å, and 2 P atoms have moved 0.8 Å off their sites.", "In HSE06 some of the charge is in a band at a charge of 0, so that state is left out.", "These further numbers aren't settled. A state at a charge of 0 isn't counted, since some of the charge is in a band. If it is counted, then by HSE06's own states, at +1, 0 and −1, (0/−1) lies 0.09 eV above the valence-band top. The energy of so spread a hole depends on the cell. At its one k-point, the perfect crystal's highest filled level lies 0.21 eV below the valence-band top, and the hole gains up to 0.12 eV by exchange with itself.", "A shallow level's depth isn't the hybrid's own, since the model takes its mass and permittivity from the study in r²SCAN. The level (+1/0) lies so near the valence-band top that the charge +1 may not be stable."]}, "run_times": {"this_property": ["Our DFT code, r²SCAN single point (8 atoms, 72 k-points): 8 s on 4 vCPUs (AMD EPYC).", "Our DFT code, HSE06 single point with band energies (8 atoms, 75 k-points, bands at 5 k-points): 75 s on 16 vCPUs (AMD EPYC).", "Our DFT code, r²SCAN single point with band energies (8 atoms, 5×5×5 k-mesh, bands at 4 k-points): 13 s on 4 vCPUs (AMD EPYC).", "Our DFT code, r²SCAN DFPT Γ-point phonons, permittivity and Born charges with their ground state (8 atoms, 128 k-points, further k-points of its own for the field's response): 43 s on 16 vCPUs (AMD EPYC).", "pydefect, finite-size charge corrections, 8 runs: 1 to 2 s each on 4 vCPUs, summing to 15 s.", "Its runs, timed or not, include those on the perfect crystal, and the semilocal search for the defect's structures."]}}